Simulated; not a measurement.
{"formula": "FeMo6Se8", "space_group": "P1", "property": "refractive index and optical absorption", "method": {"name": "r²SCAN by independent particles, moved to HSE06's gap, without excitons, local fields, phonons or spin–orbit coupling", "program": "dft", "known_error": "We have no test on magnets, and in our tests on 54 other crystals with direct gaps over 1.2 eV, it missed the refractive index measured below the gap by 3% on average."}, "notes": ["HSE06 can open a false gap in a magnetic chalcogenide, pnictide or intermetallic compound of V, Cr, Fe, Co or Ni that is really a metal, or make a real gap far too wide: in one of our tests three times the measured one.", "The onsets share the error of HSE06's gap. In our tests on 44 magnetic insulators of 3d metals, HSE06 missed the measured gap, mostly an edge of absorption, by 0.7 eV on average, and was usually too wide.", "The remaining notes are on the crystal's structure and ground state.", "r²SCAN's large moments can open a gap in a chalcogenide or pnictide of Fe, Co or Ni that is really a metal, as FeSe is, though a real gap may also be over twice as wide.", "r²SCAN can choose the wrong magnetic order, or give one to a crystal that really has none.", "r²SCAN puts the magnetic metals Cr, Fe and Co too low in energy beside many of their compounds, so this crystal's energy above the hull may be too high."], "caution": "Some of these results are doubtful; see the notes after them.", "values": {"refractive_index_at_long_wavelengths": 4.9, "electronic_permittivity": 24.0, "refractive_index_at_589_nm": 4.04, "refractive_index_at_589_nm_by_polarisation": {"at 51° from c": 3.65, "at 39° from c": 4.13, "at 29° from b": 4.32}, "birefringence_at_long_wavelengths": 0.676, "birefringence_at_589_nm": 0.677, "abbe_number": null, "onset_of_direct_absorption_at_1_per_μm_eV": 0.5, "onset_above_band_gap_eV": 0.1, "onset_of_direct_absorption_at_10_per_μm_eV": 0.63, "direct_absorption_at_589_nm_per_μm": 24, "efficiency_of_an_ideal_solar_cell_0.5_μm_thick_by_direct_absorption_percent": 9.7}, "structure": {"cell": {"a": 6.803, "b": 6.827, "c": 6.912, "alpha": 92.22, "beta": 92.24, "gamma": 94.69}, "sites": [["Fe", "1a", 0, 0, 0], ["Mo", "1a", 0.1038, 0.0653, 0.3643], ["Mo", "1a", 0.2774, 0.7557, 0.4937], ["Mo", "1a", 0.3197, 0.0974, 0.7033], ["Mo", "1a", 0.4033, 0.9306, 0.1725], ["Mo", "1a", 0.4493, 0.2787, 0.3971], ["Mo", "1a", 0.6176, 0.9688, 0.5196], ["Se", "1a", 0.0775, 0.7125, 0.1673], ["Se", "1a", 0.142, 0.385, 0.5722], ["Se", "1a", 0.2626, 0.2576, 0.0616], ["Se", "1a", 0.4834, 0.7863, 0.8128], ["Se", "1a", 0.5843, 0.6473, 0.3105], ["Se", "1a", 0.6495, 0.2993, 0.7138], ["Se", "1a", 0.7441, 0.1383, 0.2049], ["Se", "1a", 0.9772, 0.8782, 0.6648]], "relaxed_in": "r²SCAN", "starting_structure": "a calculated one from the Alexandria database"}, "ground_state": {"method": "r²SCAN", "program": "dft", "energy_above_hull_meV_per_atom": 23, "magnetic_order": "antiferromagnetic"}, "notes_on_the_results": {"notes": ["Every transition is moved up by 0.31 eV, which makes the least direct gap 0.50 eV, as in HSE06. The band gap in HSE06 is 0.40 eV, and without phonons nothing is absorbed between the two.", "The transition across r²SCAN's least direct gap is weak: its Kane energy 2|p|²/m is 0.02 eV, as a mean over polarisations. The first transition at that point whose mean Kane energy is 1 eV or more lies 2.23 eV higher.", "The polarisations' onsets lie close together: their spread, from where one reaches 1 per μm to where all do, is 0.01 eV.", "Up to 8 eV, the mean ε₂, smoothed by 0.1 eV, has peaks of 19 at 0.8 eV and 15 at 3.9 eV.", "Light of 589 nm lies above the direct gap, so the index there is the real part of a complex one, which we haven't tested and which can change fast with the wavelength. The mean index rises by 0.1827 from 656 to 486 nm, for an Abbe number of 16.6, which doesn't count, since the crystal absorbs at or near those wavelengths.", "Sunlight (AM1.5G) offers 66.9 mA/cm² above the band gap of 0.40 eV, of which a film 500 nm thick on a mirror, with no reflection at its front, absorbs 66.6 by direct transitions. With only the radiative loss of a perfect absorber with that gap, a film's efficiency would be 9.7%. That is as uncertain as the absorption near the edge.", "The shift exceeds the gap that it corrects, so the strength of the absorption near the edge is uncertain. Where that absorption is strong, the index is uncertain too, even at long wavelengths. In a magnet one shift for all transitions is crude, and those within an ion's own shell, which colour many such crystals, are missing.", "The remaining notes are on the crystal's structure and ground state.", "Learned potentials relaxed some other structures of this formula and put them higher, and DFT didn't calculate them, so one may still be lower."]}, "run_times": {"this_property": ["HSE06 single point with band energies, 4 runs (30 atoms, 12 k-points, spin-polarised): from 3.8 min (bands at 12 k-points) to 6.3 min (bands at 15 k-points) on 32 vCPUs (Intel Xeon), summing to 22 min.", "PBEsol+U single point, 7 runs (30 atoms, 6 k-points, spin-polarised): 17 to 41 s each on 4 vCPUs (AMD EPYC), summing to 3.1 min.", "PBEsol+U search for the lowest filling of the orbitals (30 atoms, 6 k-points, spin-polarised, light settings): 3.5 min on 4 vCPUs (AMD EPYC).", "r²SCAN single point with independent-particle optics (30 atoms, 144 k-points, 72-point k-mesh for the optics, 419 bands, k·p interpolation between the k-points, spin-polarised): 12 min on 16 vCPUs (Intel Xeon).", "r²SCAN single point with independent-particle optics (30 atoms, 144 k-points, 1 k-point for the optics, 107 empty bands, spin-polarised): 23 min on 16 vCPUs (Intel Xeon).", "Together these used 21 vCPU-hours."]}}